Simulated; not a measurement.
{"formula": "MgTiNi2Sn2", "space_group": "R3m", "property": "electric field gradients and quadrupole couplings", "method": {"name": "r²SCAN", "program": "our DFT code", "known_error": "In our tests on 74 crystals, 83 quadrupole couplings of various elements lay typically 10% from the measured ones, and within 25% four times in five, though small ones can be far off."}, "notes": ["The gradients are for atoms at rest. Vzz is the tensor's principal value of largest size. A coupling is the size of eQVzz/h, for the isotope's tabulated quadrupole moment Q (Stone, IAEA, INDC(NDS)-0833, 2021). A site's number counts its element's sites in the structure's order.", "Spin–orbit coupling is left out, which can move the gradients at and beside Sn. In our tests it moved some heavy elements' by next to nothing, and Bi's in Bi₂Se₃ by over half."], "caution": "Some of these results are doubtful; see the notes after them.", "values": {"sites": {"Mg": {"Vzz_1e21_V_per_m2": -0.08, "asymmetry": 0.0, "isotope": "25Mg", "quadrupole_coupling_size_MHz": 0.396, "highest_NQR_line_MHz": 0.119}, "Ti": {"Vzz_1e21_V_per_m2": 0.69, "asymmetry": 0.0, "Vzz_axis": "along c (towards a neighbouring Ni)", "isotope": "49Ti", "quadrupole_coupling_size_MHz": 4.13, "highest_NQR_line_MHz": 0.886}, "Ni1": {"Vzz_1e21_V_per_m2": -0.13, "asymmetry": 0.0, "isotope": "61Ni", "quadrupole_coupling_size_MHz": 0.521, "highest_NQR_line_MHz": 0.26}, "Ni2": {"Vzz_1e21_V_per_m2": -0.44, "asymmetry": 0.0, "isotope": "61Ni", "quadrupole_coupling_size_MHz": 1.71, "highest_NQR_line_MHz": 0.857}, "Sn1": {"Vzz_1e21_V_per_m2": -3.07, "asymmetry": 0.0}, "Sn2": {"Vzz_1e21_V_per_m2": 0.72, "asymmetry": 0.0}}}, "structure": {"cell": {"a": 4.217, "c": 20.999}, "sites": [["Mg", "3a", 0, 0, 0], ["Ti", "3a", 0, 0, 0.4949], ["Ni", "3a", 0, 0, 0.1258], ["Ni", "3a", 0, 0, 0.6174], ["Sn", "3a", 0, 0, 0.2458], ["Sn", "3a", 0, 0, 0.7475]], "relaxed_in": "r²SCAN", "starting_structure": "a calculated one, made by putting other elements into a structure from the Materials Project or the Crystallography Open Database and relaxing it with the learned potential PET-OMat"}, "ground_state": {"method": "r²SCAN", "program": "our DFT code", "energy_above_hull_meV_per_atom": 64, "magnetic_order": "none"}, "notes_on_the_results": {"notes": ["The gradient at Ni1 and Ni2 is less sure than the known error says. In our repeats of gradients over 0.3 × 10²¹ V/m² that passed our other checks, our DFT code's and VASP's sizes differed by over a quarter at 17 of 48 sites of Ni and 12 of 44 of Ir, against 4% of all others.", "At Mg, Ni1, Ni2, Sn1 and Sn2, a coarser mesh of k-points may change the gradient by up to a quarter, or by 0.04 × 10²¹ V/m² where it is small."]}, "run_times": {"this_property": ["Our DFT code, r²SCAN single point with electric field gradients (6 atoms, 4,000 k-points): 22 s on 16 vCPUs (AMD EPYC).", "Our DFT code, r²SCAN single point with electric field gradients (6 atoms, 1,728 k-points): 42 s on 4 vCPUs (AMD EPYC).", "Together these used 8.7 vCPU-minutes."]}}